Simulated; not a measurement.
{"material": "amorphous Sn₇₉Si₂₁ oxide", "family": "amorphous oxide semiconductors", "design": {"base": "Sn", "second": "Si", "second_percent": 21, "third": null, "third_percent": 0, "fourth": null, "fourth_percent": 0}, "nominal_atomic_percent": {"O": 66.67, "Si": 7.0, "Sn": 26.33}, "method": "The learned potential PET-MAD-S 1.6 cooled 6 melts of about 100 atoms (starting temperature 3300 to 3800 K) at 73 to 83 K/ps, with its pressure corrected to DFT's, to 45% of their starting temperature, and then to 300 K in a few ps. r²SCAN+rVV10 then relaxed each glass's atoms and volume at 0 K. Springs kept the hot anions from pairing. So fast a quench leaves more disorder than a real glass has, and the composition may really crystallise or unmix. VASP then calculated the cells in r²SCAN+rVV10 at one k-point, without spin. A cell counts as relaxed if no force is over 0.15 eV/Å. A learned potential proposes how the ions follow a strain or a field, and directions in which it slides are pinned. That can leave one cell's modulus a fifth too high. The moduli are Voigt's averages, an upper bound. Neighbours are counted within 1.32 times the cation's usual distance to its three nearest anions, and their means are over the cations. The mean bond length averages each kind of bond's median. The formation energy is from the elements' crystals and molecules, whose runs had their own cutoff and k-meshes, with no correction. The electrons' responses are plain r²SCAN's. ε∞ is from our DFT code, by perturbation theory on a 3×3×3 mesh, with the cells as VASP had relaxed them. The ions' part of κ is VASP's, with Born charges from a finite field at one k-point. The spectrum is VASP's, of independent electrons on a 3×3×3 mesh, with the empty bands raised by HSE06's shift. Tauc's line is fitted where α is 30,000 to 200,000 per cm, and no gap is given where it ends well below the cells' lowest transitions. The index is at 633 nm, from our DFT code's ε∞, with that spectrum's dispersion.", "check_against_measurements": {"summary": "Against measurements on dense films and bulk glasses of oxides and oxynitrides, this method's mean error, and its root-mean-square error in a change, were: density 1% low and 5% (45 cases); Young's modulus 18% low and 21% (29 cases); index 1% high and 3% (34 cases); dielectric constant κ 3% low and 37% (76 cases); Tauc gap 13% low and 23% (31 cases, and 1 with no value). Over amorphous materials of all sorts, they were 1% high and 2% for 50 bond lengths, and 1% high and 13% for 53 coordination numbers. No formation energy or thermal conductivity was compared. Those cases had ε∞ from VASP's finite field at one k-point, so the index and κ with our DFT code's ε∞ haven't been compared with measurements.", "properties": {"density": {"bar": "met", "least_change_taken_as_resolved": "12%"}, "Young's modulus": {"bar": "missed, with an error in a change of 21% (23% among films), against a bar of 11% and 64% for predicting no change", "least_change_taken_as_resolved": "26%"}, "refractive index": {"bar": "missed, with an error in a change of 4.1% among films, against a bar of 3.5% and 19% for predicting no change", "least_change_taken_as_resolved": "7%"}, "dielectric constant κ": {"bar": "missed, with an error in a change of 37% (45% among films), against a bar of 15% and 90% for predicting no change", "least_change_taken_as_resolved": "57%"}, "mean bond length": {"bar": "missed, with an error in a change of 2.7% among films, against a bar of 2% and 22% for predicting no change", "least_change_taken_as_resolved": "4%"}, "mean coordination number": {"bar": "missed, with an error in a change of 13% (15% among films), against a bar of 10% and 69% for predicting no change", "least_change_taken_as_resolved": "17%"}}}, "density_g_per_cm3": {"mean": 5.685, "standard_error": 0.066, "cells": 6}, "youngs_modulus_gpa": {"mean": 109.609, "standard_error": 5.613, "cells": 6}, "refractive_index": {"mean": 1.999, "standard_error": 0.019, "cells": 4}, "static_dielectric_constant": {"mean": 12.684, "standard_error": 0.644, "cells": 4}, "tauc_gap_ev": {"mean": 2.662, "standard_error": 0.098, "cells": 4}, "mean_coordination": {"mean": 5.472, "standard_error": 0.056, "cells": 6}, "mean_bond_length_angstrom": {"mean": 2.001, "standard_error": 0.005, "cells": 6}, "formation_energy_ev_per_atom": {"mean": -1.948, "standard_error": 0.007, "cells": 6}, "reuss_lower_bound_on_youngs_modulus_gpa": 97.945, "neighbours": {"O": {"Si": {"number": 0.437, "median_distance_angstrom": 1.644}, "Sn": {"number": 2.299, "median_distance_angstrom": 2.069}}, "Si": {"O": {"number": 4.143, "median_distance_angstrom": 1.644}}, "Sn": {"O": {"number": 5.828, "median_distance_angstrom": 2.069}}}, "spectrum": {"note": "Near and below the gap it includes the defect states that so fast a quench leaves.", "photon_energy_ev": [1.7, 2.2, 2.7, 3.2, 3.7, 4.2, 4.7, 5.2, 5.7], "epsilon_2": [0.0, 0.003, 0.031, 0.156, 0.427, 0.651, 0.943, 1.2, 1.437]}, "notes_on_the_results": {"remarks": ["HSE06's highest filled and lowest empty levels at Γ, which may be a defect's, lie 2.40, 2.76, 2.78, 2.01 eV apart in the cells. It puts the six levels on each side of the gap 1.14 eV further apart, on average, than r²SCAN does.", "Tauc's line is fitted to the cells' mean r²SCAN spectrum of independent electrons, raised by that much, where α is 30,000 to 200,000 cm⁻¹. α first reaches 10,000 cm⁻¹ at 3.15 eV and 100,000 cm⁻¹ at 4.65 eV.", "The cells' own indices are 2.017, 1.944, 1.999, 2.034, and those cells' mean density is 5.707 g/cm³."]}, "run_times": ["r²SCAN response to a field in our DFT code, 4 runs (99 to 102 atoms): 28 to 30 s each on one H100."]}